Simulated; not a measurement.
{"formula": "Ca5Al2Sb6", "space_group": "Pbam", "property": "point defect", "of": {"defect": "Ca vacancy", "site": ["Ca", "4g", 0.1742, 0.513, 0]}, "method": {"name": "r²SCAN+rVV10 supercell at one k-point, searched from several starting structures in PBEsol, corrected for its size, and set against HSE06's band edges", "program": "VASP 6.6.1, with our DFT code for the band edges and the permittivity, and pydefect 0.10.1 for the correction"}, "notes": ["Two or more of the vacancy's holes can bond the anions around it in many ways, and the search began from few of those. In our tests on cations' vacancies a wider one lowered some states by over 1 eV, and changed the stable charges of 25 of 38, mostly by adding a positive one low in the gap. So at the charges that hold that many holes the energy may be too high, and a stable charge or a level may be missing or wrong. Whether a charge more positive than −1 is stable isn't known, since that turns on an energy that this method can't give."], "caution": "Some of these results are doubtful; see the notes after them.", "values": {"host_band_gap_eV": 0.63, "stable_charges": [-1, -2], "further_charges_may_be_stable": true, "transition_levels": [{"charges": "-1/-2", "above_valence_band_eV": null, "below_conduction_band_eV": null}], "formation_energy_with_fermi_level_at_valence_band_top_eV": {"-1": null, "-2": 1.74}, "formation_energy_with_fermi_level_in_mid_gap_eV": 1.11, "growth_for_these_energies": {"favours_the_defect": "most", "chemical_potentials_from_elements_at_0_K_eV": {"Ca": -2.27}, "in_equilibrium_with": ["elemental Sb", "solid AlSb from the Materials Project"]}, "opposite_growth": {"chemical_potentials_from_elements_at_0_K_eV": {"Ca": -1.97}, "in_equilibrium_with": ["solid Ca₃AlSb₃ from the Materials Project"], "adds_to_formation_energy_eV": 0.31}}, "structure": {"cell": {"a": 12.033, "b": 14.018, "c": 4.456}, "sites": [["Ca", "2a", 0, 0, 0], ["Ca", "4g", 0.0922, 0.2477, 0], ["Ca", "4g", 0.1742, 0.513, 0], ["Al", "4h", 0.169, 0.7117, 0.5], ["Sb", "4g", 0.1612, 0.8212, 0], ["Sb", "4h", 0.0241, 0.4002, 0.5], ["Sb", "4h", 0.1562, 0.0939, 0.5]], "relaxed_in": "r²SCAN+rVV10", "starting_structure": "a calculated one from the Materials Project"}, "ground_state": {"method": "r²SCAN+rVV10", "program": "our DFT code", "energy_above_hull_meV_per_atom": 0, "magnetic_order": "none"}, "notes_on_the_results": {"notes": ["Charges from +2 to −2 were calculated, in a supercell of 78 atoms whose images lie 12.0 Å apart. There, at one mean-value k-point, away from Γ, VASP relaxed twelve defect structures with PBEsol, and then, with r²SCAN+rVV10, the best at each charge that the defect held. A relaxation stops, often at its first step in the second functional, once it is predicted to gain under 4 meV more in the first or 8 meV in the second, and that gain is counted. One that runs out of steps may have up to 50 meV left. The size correction (after Kumagai and Oba) uses a static permittivity of 15.3 to 18.9 by axis, from our DFT code's perturbation theory with r²SCAN. That functional gives this crystal a direct gap of only 0.39 eV, so the permittivity is a rough one, from a coarse k-mesh that avoids the points of high symmetry. Of three sites it is on the one that is lowest at a charge of 0, by 0.06 and 0.13 eV in PBEsol. Its other charges were started only there, and on another site its levels may differ.", "Aligned by the mean electrostatic potential, HSE06's valence-band top lies 0.15 eV below r²SCAN+rVV10's, and its conduction-band bottom 0.12 eV above r²SCAN+rVV10's, whose gap is 0.36 eV with the supercell's settings. These values leave out spin–orbit coupling, which narrows the ground state's gap by 0.06 eV. Unless it is said below, a deep level stays put while those edges move, so its depth changes by that edge's shift.", "The level (−1/−2) isn't settled: at a charge of −1, its hole might trap itself in so polar a crystal, and no distortion that would trap it was calculated. It isn't known whether the defect can turn positive.", "At a charge of −2, its 7 nearest Sb (at first 3.23 to 3.48 Å away) move about 0.05 Å outwards, its 2 nearest Al (at first 3.57 Å away) move about 0.1 Å inwards, and its 2 nearest Ca (at first 3.85 to 3.92 Å away) move about 0.1 Å inwards.", "These further numbers aren't settled. A state at a charge of −1 isn't counted, since a carrier might trap itself more deeply. If it is counted, then by r²SCAN+rVV10's own states, at 0, −1 and −2, (0/−1) lies 0.11 eV inside the valence band, and (−1/−2) lies 0.08 eV above the valence-band top. A carrier in a wide orbital is counted from its band edge there, and moves with it from r²SCAN to HSE06. The energy of so spread a hole depends on the cell. At its one k-point, the perfect crystal's highest filled level lies 0.26 eV below the valence-band top.", "These numbers aren't settled, and are only for information. With the Fermi level at the valence-band top, the formation energy came out at 1.62 eV or less at a charge of 0 and 1.65 eV or less at −1. A bound isn't a run's energy, but that of the next charge with a weakly bound carrier added.", "The remaining notes are on the crystal's structure and ground state.", "The ground state's band edges weren't searched for again with spin–orbit coupling, so its gap with that may be too wide.", "In r²SCAN+rVV10, a gap as narrow as this crystal's is often half the real one, or less."], "on_the_method": {"known_error": "This sort of defect wasn't checked systematically, but donors' levels deeper than 0.1 eV were 0.4 eV from measured ones on average, and anion vacancies' 0.6 eV; formation energies were 0.5 eV off for Schottky and Frenkel pairs, nearly all in halides, and a like calculation of neutral oxygen vacancies was 0.8 eV off."}}, "run_times": {"this_property": ["Our DFT code, r²SCAN single point, 2 runs (26 atoms): 22 s (12 k-points) and 56 s (81 k-points) on 4 vCPUs (Intel Xeon).", "Our DFT code, r²SCAN single point with band energies (26 atoms, 40 k-points, bands at 71 k-points): 4 s on one H100 GPU.", "Our DFT code, r²SCAN single point with band energies, 2 runs (26 atoms, 40 k-points): 28 s (bands at 12 k-points) and 73 s (bands at 7 k-points) on 4 vCPUs.", "Our DFT code, HSE06 single point with band energies (26 atoms, 12 k-points, bands at 2 k-points): 4.8 min on 32 vCPUs (Intel Xeon).", "Our DFT code, r²SCAN single point with band energies (26 atoms, 32 k-points, bands at 4 k-points): 11 s on 16 vCPUs (Intel Xeon).", "Our DFT code, r²SCAN DFPT permittivity and Born charges with their ground state (26 atoms, 12 k-points): 5.2 min on 16 vCPUs (AMD EPYC).", "Our DFT code, r²SCAN DFPT Γ-point phonons with their ground state (26 atoms, 12 k-points): 36 min on 16 vCPUs (Intel Xeon).", "pydefect, finite-size charge corrections, 10 runs: 2 to 3 s each on 4 vCPUs, summing to 22 s.", "Its runs, timed or not, include those on the perfect crystal, and any on an element, but not those behind its hull of competing phases."]}}